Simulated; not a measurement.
{"material": "TaNi₂ on β-Ga₂O₃(100)", "family": "contacts to zinc oxide and gallium oxide", "design": {"semiconductor": "beta-Ga2O3", "face": "(100)", "contact": "TaNi2"}, "name": "TaNi₂ on β-Ga₂O₃(100)", "semiconductor": "beta-Ga2O3", "semiconductor_face": "(100)", "contact": "TaNi2", "contact_structure": "relaxed from COD 1522278", "contact_space_group": "I4/mmm", "spin": "none, so any magnetic order is left out", "terminating_element": null, "segregated_element": null, "method": "Periodic cells of alternating semiconductor and contact, each with two interfaces and its own orientation of the contact, which takes the strain. The learned potential PET-MAD chose each cell's endings and arrangement. The DFT code then relaxed all but the semiconductor's middle in r²SCAN (PAW, 480 eV). A barrier joins r²SCAN's Fermi level to the bulk's HSE06 band edges through the electrostatic potential in that middle. It and the interface energy are means of the cell's two interfaces. The interface energy is against the bulk semiconductor and the strained contact, whose strain energy is the learned potential's, at the chemical potentials given, which are in the middle of any range that is left free, and against the pure element for any added atoms. That with no reservoir has each cell at the potentials that favour it least, of those that the two crystals allow. A relaxation has settled once its forces are under 0.12 eV/Å and the next step promises under 0.03 eV, or once they are under 0.35 eV/Å and two steps have gained under 0.03 eV.", "check_against_measurements": {"summary": "This method failed its comparison with measurements on such contacts. Against published electron barriers of 28 contacts on ZnO and β-Ga₂O₃, it was 0.57 eV off (root mean square), and 0.28 eV too low on average. The difference between two contacts was 0.75 eV off, which is worse than the 0.25 eV of predicting none, as it makes barriers vary with the metal far more than measured ones do. Compounds and interface energies are unchecked. That comparison came before the search was made to favour stoichiometric faces, and a rerun of most of its cases was still worse than predicting none. The calculated gaps of ZnO and β-Ga₂O₃ are only 2.50 and 4.19 eV, against a measured 3.35 (as quoted in Allen's thesis, University of Canterbury, 2008) and 4.88 (as quoted by Mock et al., Physical Review B 96, 245205, 2017), so hole barriers are probably too low. So these values are this method's, and aren't known to be a real contact's.", "properties": {}}, "notes": ["every interface is clean and at 0 K; the search lets the outer 3 to 4 Å of each crystal mix, which for a reactive metal can take up most or all of the contact, as that may be only 11 Å thick", "the search is short and can miss the lowest arrangement, and the barriers have no image lowering or band bending", "the k-mesh is shifted to leave out the zone's centre, so states at a band's very edge aren't sampled; a negative barrier means that the Fermi level lies in the band, and its size is rough", "in choosing the cells, any more or less O than a stoichiometric face has was priced at whichever end of the semiconductor's range of chemical potentials favours it least"], "caution": "Some of these results are doubtful; see the notes after them.", "electron_barrier_eV": 0.36, "hole_barrier_eV": 3.82, "hse06_band_gap_eV": 4.19, "interface_energy_J_per_m2": 1.17, "interface_energy_with_no_reservoir_J_per_m2": 1.59, "values_are": "means over the cells", "cells_without_a_result": 0, "barrier_standard_error_eV": 0.21, "barrier_standard_error_is": "from the difference between a cell's two interfaces", "chemical_potentials_against_the_elements_eV": {"Ga": -2.61, "O": -1.74, "Ta": -0.48, "Ni": -0.24}, "cells": [{"contact_face": "(101)", "contact_strains_percent": [6.2, -6.1], "area_angstrom2": 52.9, "formula": "Ga53Ni31O81Ta19", "electron_barrier_eV": 0.44, "hole_barrier_eV": 3.74, "interface_energy_J_per_m2": 0.67, "rough_electron_barriers_at_the_semiconductors_upper_and_lower_faces_from_the_field_in_its_middle_eV": [0.26, 0.62], "k_mesh": [4, 4, 1], "largest_force_eV_per_angstrom": 0.076, "relaxation_settled": true, "thickest_mixed_layer_angstrom": 2.6, "contact_atoms": 50, "contact_atoms_over_3.6_angstrom_from_the_semiconductors": 21, "structure_from_the_learned_potential": {"lattice_angstrom": [[3.038, 5.808, 0.0], [-6.077, 5.808, 0.0], [-0.368, -3.647, 40.228]], "species": ["Ta", "Ta", "Ta", "Ta", "Ni", "Ni", "Ni", "Ni", "Ga", "Ni", "Ga", "Ni", "Ni", "Ga", "Ta", "Ta", "Ta", "O", "O", "O", "O", "O", "O", "O", "O", "O", "O", "O", "Ga", "O", "Ga", "Ga", "Ga", "Ga", "Ga", "O", "O", "O", "O", "O", "O", "Ga", "Ga", "Ga", "Ga", "Ga", "Ga", "O", "O", "O", "O", "O", "O", "O", "O", "O", "O", "O", "O", "Ga", "Ga", "Ga", "Ga", "Ga", "Ga", "O", "O", "O", "O", "O", "O", "Ga", "Ga", "Ga", "Ga", "Ga", "Ga", "O", "O", "O", "O", "O", "O", "O", "O", "O", "O", "O", "O", "Ga", "Ga", "Ga", "Ga", "Ga", "Ga", "O", "O", "O", "O", "O", "O", "Ga", "Ga", "Ga", "Ga", "Ga", "Ga", "O", "O", "O", "O", "O", "O", "O", "O", "O", "O", "O", "O", "Ga", "Ga", "Ga", "Ga", "Ga", "Ga", "O", "O", "O", "O", "O", "O", "Ga", "Ga", "Ga", "Ga", "O", "O", "Ga", "Ga", "O", "O", "O", "O", "Ga", "O", "O", "O", "Ga", "Ta", "Ta", "Ta", "Ta", "Ni", "Ni", "Ni", "Ni", "Ni", "Ni", "Ni", "Ni", "Ta", "Ta", "Ta", "Ta", "Ni", "Ni", "Ni", "Ni", "Ni", "Ni", "Ni", "Ni", "Ta", "Ta", "Ta", "Ta", "Ni", "Ni", "Ni", "Ni", "Ni", "Ni", "Ni", "Ni"], "cartesian_positions_angstrom": [[0.917, 5.207, -17.383], [0.294, 8.216, -17.325], [-3.469, 5.256, -17.21], [-4.192, 8.09, -17.059], [-0.431, 2.948, -16.238], [-5.758, 6.169, -16.084], [-1.994, 9.685, -15.791], [-1.267, 5.097, -15.848], [-1.746, 7.381, -15.6], [1.803, 4.27, -15.384], [1.178, 6.785, -15.176], [-2.837, 3.213, -14.977], [-3.52, 5.942, -14.861], [0.91, 2.101, -14.399], [-1.586, 4.607, -13.235], [-1.586, 10.147, -13.202], [1.54, 4.725, -13.003], [-3.004, 3.156, -12.95], [-3.126, 5.711, -12.903], [0.065, 3.14, -12.902], [-0.057, 5.766, -12.892], [-3.12, 8.971, -12.755], [-5.988, 5.721, -12.736], [-1.526, 4.255, -11.104], [-1.451, 10.012, -11.051], [1.449, 4.302, -10.983], [-1.53, 1.619, -10.922], [-1.494, 7.402, -10.928], [-0.007, 2.78, -10.864], [-4.569, 7.422, -10.906], [-3.028, 8.523, -10.829], [0.004, 8.592, -10.804], [-4.551, 5.793, -10.039], [-1.514, 5.798, -10.013], [1.515, 5.863, -9.932], [-3.036, 5.815, -9.008], [0.025, 0.008, -8.992], [-0.021, 5.84, -8.966], [-0.016, 2.938, -8.93], [-3.031, 8.743, -8.928], [-3.031, 2.935, -8.897], [1.513, 2.923, -7.88], [-1.52, 8.735, -7.85], [-1.512, 2.932, -7.839], [-3.041, 5.743, -7.036], [-3.032, 11.542, -7.027], [-0.004, 5.735, -7.016], [1.521, 4.53, -7.001], [-4.554, 4.531, -6.975], [-1.522, 4.534, -6.965], [-4.556, 7.149, -6.907], [1.525, 7.142, -6.9], [-1.525, 7.147, -6.895], [-3.041, 5.964, -5.06], [0.0, 0.154, -5.061], [0.004, 5.963, -5.057], [-3.038, 8.578, -4.931], [0.0, 2.77, -4.931], [0.0, 8.578, -4.931], [-1.519, 7.369, -4.864], [-4.557, 7.369, -4.864], [-1.519, 1.561, -4.864], [-3.038, 4.38, -4.054], [-3.038, 10.188, -4.054], [0.0, 4.38, -4.054], [-1.519, 4.423, -3.02], [-4.557, 4.423, -3.02], [1.519, 4.423, -3.02], [-1.519, 7.234, -2.931], [-4.557, 7.234, -2.931], [1.519, 7.234, -2.931], [0.0, 7.276, -1.897], [-3.038, 7.276, -1.897], [0.0, 1.469, -1.897], [-1.519, 4.288, -1.087], [-1.519, 10.096, -1.087], [1.519, 4.288, -1.087], [0.0, 3.079, -1.02], [-3.038, 3.079, -1.02], [-3.038, 8.886, -1.02], [0.0, 5.69, -0.913], [-3.038, 5.69, -0.913], [-3.038, 11.498, -0.913], [-1.519, 4.504, 0.913], [-4.557, 4.504, 0.913], [1.519, 4.504, 0.913], [-1.519, 7.116, 1.02], [-4.557, 7.116, 1.02], [1.519, 7.116, 1.02], [0.0, 5.907, 1.087], [-3.038, 5.907, 1.087], [0.0, 0.099, 1.087], [-1.519, 2.918, 1.897], [-1.519, 8.726, 1.897], [1.519, 2.918, 1.897], [0.0, 2.961, 2.931], [-3.038, 2.961, 2.931], [-3.038, 8.769, 2.931], [0.0, 5.772, 3.02], [-3.038, 5.772, 3.02], [-3.038, 11.58, 3.02], [1.519, 5.814, 4.054], [-1.519, 5.814, 4.054], [-4.557, 5.814, 4.054], [0.0, 2.826, 4.864], [0.0, 8.634, 4.864], [-3.038, 8.634, 4.864], [-4.557, 7.424, 4.931], [-1.519, 1.616, 4.931], [-1.519, 7.424, 4.931], [1.525, 4.235, 5.072], [-1.526, 4.239, 5.073], [-1.517, 10.047, 5.074], [0.019, 3.04, 6.89], [-3.046, 3.055, 6.906], [-3.05, 8.846, 6.91], [0.012, 5.656, 6.99], [-3.052, 11.458, 7.02], [-3.039, 5.647, 7.102], [-1.5, 4.45, 7.024], [-4.576, 4.45, 7.028], [1.515, 4.433, 7.064], [-0.014, 7.263, 7.835], [0.029, 1.46, 7.856], [-3.038, 7.293, 7.914], [-1.516, 1.557, 8.866], [-4.566, 7.27, 8.977], [-1.497, 7.3, 8.953], [-1.44, 4.326, 8.979], [-1.586, 10.104, 8.99], [1.488, 4.287, 9.062], [-3.035, 4.368, 9.809], [0.0, 4.38, 10.124], [-3.063, 10.11, 10.095], [1.535, 7.27, 10.732], [0.035, 6.067, 10.933], [-0.047, 0.179, 10.913], [-1.537, 7.246, 10.884], [-4.548, 7.198, 10.917], [-2.98, 5.79, 11.047], [-3.056, 8.468, 10.976], [-0.129, 2.843, 11.268], [-2.923, 2.928, 11.068], [-2.607, 4.232, 12.554], [-1.399, 7.238, 12.855], [-4.809, 7.27, 12.862], [-1.489, 10.169, 12.896], [1.445, 5.057, 13.509], [0.018, 2.896, 13.676], [-5.222, 5.84, 14.11], [-0.955, 5.792, 14.143], [-1.632, 8.662, 14.206], [1.565, 6.988, 14.833], [-2.265, 3.641, 14.97], [-3.75, 9.319, 15.08], [-3.094, 6.532, 15.328], [0.106, 4.389, 15.941], [-5.288, 7.597, 15.969], [-0.629, 7.358, 16.098], [-4.462, 4.449, 16.16], [2.394, 5.389, 16.916], [-1.352, 2.434, 17.061], [-2.082, 5.267, 17.102], [-2.872, 8.258, 17.119], [0.988, 3.294, 18.076], [0.264, 6.066, 18.065], [-0.499, 9.018, 18.112], [-4.302, 6.27, 17.943], [-2.661, 10.037, 18.916], [-0.384, 1.058, 19.08], [-1.203, 4.09, 19.087], [-1.912, 6.973, 18.996], [0.456, 7.798, 20.014], [-3.372, 4.93, 20.04], [-4.08, 7.788, 20.029], [1.24, 4.875, 20.031], [-0.205, 2.858, 20.926], [-1.02, 5.826, 20.979], [-1.74, 8.702, 20.97], [-5.539, 5.554, 21.112], [-3.934, 9.354, 22.033], [1.371, 6.528, 21.945], [-2.366, 3.626, 22.004], [-3.215, 6.55, 22.118]]}, "structure_relaxed_in_r2scan": {"lattice_angstrom": [[3.038, 5.808, 0.0], [-6.077, 5.808, 0.0], [-0.315, -3.679, 40.133]], "species": ["Ta", "Ta", "Ta", "Ta", "Ni", "Ni", "Ni", "Ni", "Ga", "Ni", "Ga", "Ni", "Ni", "Ga", "Ta", "Ta", "Ta", "O", "O", "O", "O", "O", "O", "O", "O", "O", "O", "O", "Ga", "O", "Ga", "Ga", "Ga", "Ga", "Ga", "O", "O", "O", "O", "O", "O", "Ga", "Ga", "Ga", "Ga", "Ga", "Ga", "O", "O", "O", "O", "O", "O", "O", "O", "O", "O", "O", "O", "Ga", "Ga", "Ga", "Ga", "Ga", "Ga", "O", "O", "O", "O", "O", "O", "Ga", "Ga", "Ga", "Ga", "Ga", "Ga", "O", "O", "O", "O", "O", "O", "O", "O", "O", "O", "O", "O", "Ga", "Ga", "Ga", "Ga", "Ga", "Ga", "O", "O", "O", "O", "O", "O", "Ga", "Ga", "Ga", "Ga", "Ga", "Ga", "O", "O", "O", "O", "O", "O", "O", "O", "O", "O", "O", "O", "Ga", "Ga", "Ga", "Ga", "Ga", "Ga", "O", "O", "O", "O", "O", "O", "Ga", "Ga", "Ga", "Ga", "O", "O", "Ga", "Ga", "O", "O", "O", "O", "Ga", "O", "O", "O", "Ga", "Ta", "Ta", "Ta", "Ta", "Ni", "Ni", "Ni", "Ni", "Ni", "Ni", "Ni", "Ni", "Ta", "Ta", "Ta", "Ta", "Ni", "Ni", "Ni", "Ni", "Ni", "Ni", "Ni", "Ni", "Ta", "Ta", "Ta", "Ta", "Ni", "Ni", "Ni", "Ni", "Ni", "Ni", "Ni", "Ni"], "cartesian_positions_angstrom": [[0.891, 5.166, -17.245], [0.362, 8.171, -17.243], [-3.481, 5.137, -17.093], [-4.104, 7.988, -16.936], [-0.328, 2.91, -16.25], [-5.659, 6.065, -16.007], [-1.974, 9.492, -15.777], [-1.356, 4.945, -15.781], [-1.532, 7.24, -15.551], [1.886, 4.191, -15.297], [1.337, 6.785, -15.117], [-2.806, 3.096, -14.896], [-3.478, 6.178, -14.807], [0.835, 2.089, -14.346], [-1.604, 4.603, -13.262], [-1.61, 10.172, -13.283], [1.546, 4.757, -12.969], [-3.045, 3.17, -12.885], [-3.147, 5.703, -12.916], [0.068, 3.14, -12.848], [-0.083, 5.762, -12.91], [-3.107, 8.985, -12.714], [-5.976, 5.737, -12.67], [-1.528, 4.251, -11.044], [-1.463, 10.012, -11.002], [1.443, 4.312, -10.934], [-1.533, 1.628, -10.887], [-1.494, 7.403, -10.881], [-0.01, 2.804, -10.855], [-4.559, 7.451, -10.843], [-3.009, 8.564, -10.825], [-0.001, 8.623, -10.83], [-4.555, 5.801, -10.044], [-1.518, 5.8, -9.998], [1.51, 5.877, -9.914], [-3.044, 5.815, -8.977], [0.024, 0.017, -8.962], [-0.024, 5.837, -8.929], [-0.016, 2.934, -8.895], [-3.028, 8.744, -8.892], [-3.03, 2.926, -8.879], [1.515, 2.925, -7.875], [-1.513, 8.738, -7.85], [-1.518, 2.936, -7.837], [-3.042, 5.741, -7.038], [-3.031, 11.538, -7.027], [-0.004, 5.73, -7.01], [1.521, 4.525, -6.96], [-4.554, 4.526, -6.938], [-1.525, 4.53, -6.928], [-4.557, 7.151, -6.874], [1.523, 7.145, -6.868], [-1.524, 7.149, -6.864], [-3.041, 5.971, -5.032], [0.0, 0.161, -5.034], [0.003, 5.97, -5.03], [-3.038, 8.578, -4.931], [0.0, 2.77, -4.931], [0.0, 8.578, -4.931], [-1.519, 7.369, -4.864], [-4.557, 7.369, -4.864], [-1.519, 1.561, -4.864], [-3.038, 4.38, -4.054], [-3.038, 10.188, -4.054], [0.0, 4.38, -4.054], [-1.519, 4.423, -3.02], [-4.557, 4.423, -3.02], [1.519, 4.423, -3.02], [-1.519, 7.234, -2.931], [-4.557, 7.234, -2.931], [1.519, 7.234, -2.931], [0.0, 7.276, -1.897], [-3.038, 7.276, -1.897], [0.0, 1.469, -1.897], [-1.519, 4.288, -1.087], [-1.519, 10.096, -1.087], [1.519, 4.288, -1.087], [0.0, 3.079, -1.02], [-3.038, 3.079, -1.02], [-3.038, 8.886, -1.02], [0.0, 5.69, -0.913], [-3.038, 5.69, -0.913], [-3.038, 11.498, -0.913], [-1.519, 4.504, 0.913], [-4.557, 4.504, 0.913], [1.519, 4.504, 0.913], [-1.519, 7.116, 1.02], [-4.557, 7.116, 1.02], [1.519, 7.116, 1.02], [0.0, 5.907, 1.087], [-3.038, 5.907, 1.087], [0.0, 0.099, 1.087], [-1.519, 2.918, 1.897], [-1.519, 8.726, 1.897], [1.519, 2.918, 1.897], [0.0, 2.961, 2.931], [-3.038, 2.961, 2.931], [-3.038, 8.769, 2.931], [0.0, 5.772, 3.02], [-3.038, 5.772, 3.02], [-3.038, 11.58, 3.02], [1.519, 5.814, 4.054], [-1.519, 5.814, 4.054], [-4.557, 5.814, 4.054], [0.0, 2.826, 4.864], [0.0, 8.634, 4.864], [-3.038, 8.634, 4.864], [-4.557, 7.424, 4.931], [-1.519, 1.616, 4.931], [-1.519, 7.424, 4.931], [1.524, 4.227, 5.04], [-1.526, 4.23, 5.041], [-1.519, 10.038, 5.042], [0.01, 3.047, 6.852], [-3.046, 3.048, 6.862], [-3.044, 8.843, 6.877], [0.003, 5.646, 6.953], [-3.043, 11.448, 6.971], [-3.04, 5.656, 7.026], [-1.515, 4.448, 7.034], [-4.564, 4.442, 7.036], [1.516, 4.431, 7.06], [-0.021, 7.254, 7.816], [0.026, 1.452, 7.816], [-3.04, 7.277, 7.903], [-1.516, 1.534, 8.805], [-4.579, 7.298, 8.91], [-1.496, 7.307, 8.906], [-1.476, 4.311, 8.967], [-1.549, 10.094, 8.97], [1.491, 4.296, 9.011], [-3.038, 4.366, 9.908], [-0.006, 4.341, 10.088], [-3.053, 10.104, 10.053], [1.539, 7.213, 10.672], [0.026, 6.038, 10.848], [-0.043, 0.163, 10.847], [-1.566, 7.201, 10.867], [-4.547, 7.209, 10.881], [-3.044, 5.92, 10.883], [-3.039, 8.499, 10.954], [-0.074, 2.766, 11.145], [-2.891, 2.851, 11.063], [-2.443, 3.835, 12.739], [-1.41, 7.146, 12.84], [-4.83, 7.215, 12.841], [-1.319, 10.094, 12.911], [1.514, 4.949, 13.568], [0.06, 2.79, 13.73], [-5.109, 5.741, 14.082], [-0.926, 5.701, 14.114], [-1.641, 8.564, 14.2], [1.617, 6.868, 14.882], [-2.271, 3.523, 15.112], [-3.725, 9.226, 15.122], [-3.067, 6.406, 15.361], [0.158, 4.38, 15.968], [-5.223, 7.456, 15.975], [-0.584, 7.235, 16.061], [-4.443, 4.363, 16.165], [2.47, 5.296, 16.959], [-1.268, 2.326, 17.084], [-2.005, 5.175, 17.124], [-2.802, 8.164, 17.143], [1.061, 3.21, 18.068], [0.326, 6.016, 18.072], [-0.422, 8.922, 18.068], [-4.237, 6.146, 17.961], [-2.595, 9.902, 18.97], [-0.324, 0.961, 19.11], [-1.126, 3.984, 19.087], [-1.848, 6.894, 19.02], [0.5, 7.726, 20.017], [-3.32, 4.834, 20.066], [-4.028, 7.678, 20.038], [1.292, 4.776, 20.037], [-0.136, 2.739, 20.922], [-0.963, 5.741, 20.973], [-1.667, 8.597, 20.997], [-5.482, 5.456, 21.167], [-3.872, 9.215, 22.018], [1.46, 6.488, 21.898], [-2.259, 3.566, 22.014], [-3.175, 6.432, 22.123]]}}, {"contact_face": "(101)", "contact_strains_percent": [6.2, -6.1], "area_angstrom2": 52.9, "formula": "Ga44Ni32O67Ta18", "electron_barrier_eV": 0.33, "hole_barrier_eV": 3.86, "interface_energy_J_per_m2": 1.08, "rough_electron_barriers_at_the_semiconductors_upper_and_lower_faces_from_the_field_in_its_middle_eV": [0.92, -0.26], "k_mesh": [4, 4, 1], "largest_force_eV_per_angstrom": 0.085, "relaxation_settled": true, "thickest_mixed_layer_angstrom": 2.2, "contact_atoms": 50, "contact_atoms_over_3.6_angstrom_from_the_semiconductors": 26, "structure_from_the_learned_potential": {"lattice_angstrom": [[3.038, 5.808, 0.0], [-6.077, 5.808, 0.0], [-2.403, 2.828, 35.115]], "species": ["Ta", "Ta", "Ta", "Ta", "Ni", "Ni", "Ni", "Ni", "Ni", "Ni", "Ni", "Ni", "Ga", "Ta", "Ga", "Ta", "O", "O", "O", "O", "O", "O", "Ga", "Ga", "Ga", "Ga", "Ga", "Ga", "O", "O", "O", "O", "O", "O", "O", "O", "O", "O", "O", "O", "Ga", "Ga", "Ga", "Ga", "Ga", "Ga", "O", "O", "O", "O", "O", "O", "Ga", "Ga", "Ga", "Ga", "Ga", "Ga", "O", "O", "O", "O", "O", "O", "O", "O", "O", "O", "O", "O", "Ga", "Ga", "Ga", "Ga", "Ga", "Ga", "O", "O", "O", "O", "O", "O", "Ga", "Ga", "Ga", "Ga", "Ga", "Ga", "O", "O", "O", "O", "O", "O", "O", "O", "O", "O", "O", "O", "Ga", "Ga", "Ga", "Ga", "Ga", "Ga", "O", "O", "O", "O", "O", "O", "Ga", "Ga", "Ga", "Ga", "O", "O", "O", "O", "O", "Ta", "O", "O", "Ga", "Ta", "Ta", "Ta", "Ga", "Ni", "Ni", "Ni", "Ni", "Ni", "Ni", "Ni", "Ni", "Ta", "Ta", "Ta", "Ta", "Ni", "Ni", "Ni", "Ni", "Ni", "Ni", "Ni", "Ni", "Ta", "Ta", "Ta", "Ta", "Ni", "Ni", "Ni", "Ni", "Ni", "Ni", "Ni", "Ni"], "cartesian_positions_angstrom": [[-0.623, 6.996, -13.265], [-1.441, 10.049, -13.091], [0.122, 4.127, -13.146], [-5.251, 7.126, -13.001], [-2.978, 6.22, -12.343], [-2.213, 3.288, -12.236], [1.56, 6.103, -12.032], [-3.81, 9.362, -11.962], [-1.65, 8.204, -11.444], [-0.826, 5.36, -11.293], [-5.37, 5.541, -11.037], [-0.091, 2.556, -11.037], [-3.147, 4.66, -10.505], [0.379, 7.471, -10.41], [-3.733, 7.38, -10.384], [1.526, 4.631, -9.806], [2.934, 5.65, -9.072], [-3.122, 5.953, -9.067], [0.175, 5.948, -9.083], [0.143, 3.145, -8.875], [-3.272, 8.769, -8.839], [-2.972, 2.933, -8.826], [-1.605, 8.766, -7.939], [-1.407, 3.022, -7.81], [1.458, 2.907, -7.531], [-3.046, 5.75, -7.155], [-3.027, 11.554, -7.071], [-0.026, 5.884, -7.061], [-4.572, 4.522, -7.02], [-1.488, 4.628, -7.008], [-1.529, 7.2, -6.958], [-1.457, 1.395, -6.936], [1.475, 4.623, -6.982], [-4.592, 7.075, -6.85], [-3.026, 5.958, -5.11], [-0.018, 0.148, -5.077], [-0.001, 5.985, -5.085], [-3.038, 8.578, -4.931], [0.0, 2.77, -4.931], [0.0, 8.578, -4.931], [-1.519, 7.369, -4.864], [-4.557, 7.369, -4.864], [-1.519, 1.561, -4.864], [-3.038, 4.38, -4.054], [-3.038, 10.188, -4.054], [0.0, 4.38, -4.054], [-1.519, 4.423, -3.02], [-4.557, 4.423, -3.02], [1.519, 4.423, -3.02], [-1.519, 7.234, -2.931], [-4.557, 7.234, -2.931], [1.519, 7.234, -2.931], [0.0, 7.276, -1.897], [-3.038, 7.276, -1.897], [0.0, 1.469, -1.897], [-1.519, 4.288, -1.087], [-1.519, 10.096, -1.087], [1.519, 4.288, -1.087], [0.0, 3.079, -1.02], [-3.038, 3.079, -1.02], [-3.038, 8.886, -1.02], [0.0, 5.69, -0.913], [-3.038, 5.69, -0.913], [-3.038, 11.498, -0.913], [-1.519, 4.504, 0.913], [-4.557, 4.504, 0.913], [1.519, 4.504, 0.913], [-1.519, 7.116, 1.02], [-4.557, 7.116, 1.02], [1.519, 7.116, 1.02], [0.0, 5.907, 1.087], [-3.038, 5.907, 1.087], [0.0, 0.099, 1.087], [-1.519, 2.918, 1.897], [-1.519, 8.726, 1.897], [1.519, 2.918, 1.897], [0.0, 2.961, 2.931], [-3.038, 2.961, 2.931], [-3.038, 8.769, 2.931], [0.0, 5.772, 3.02], [-3.038, 5.772, 3.02], [-3.038, 11.58, 3.02], [1.519, 5.814, 4.054], [-1.519, 5.814, 4.054], [-4.557, 5.814, 4.054], [0.0, 2.826, 4.864], [0.0, 8.634, 4.864], [-3.038, 8.634, 4.864], [-4.557, 7.424, 4.931], [-1.519, 1.616, 4.931], [-1.519, 7.424, 4.931], [1.529, 4.237, 5.064], [-1.504, 4.23, 5.057], [-1.545, 10.043, 5.066], [-3.029, 3.062, 6.844], [-3.076, 8.853, 6.917], [0.022, 3.031, 6.93], [-3.047, 5.649, 6.966], [-0.01, 5.622, 6.981], [-3.013, 11.455, 7.113], [1.518, 4.452, 7.032], [-4.543, 4.438, 7.04], [-1.522, 4.424, 7.049], [0.082, 7.267, 7.768], [-3.142, 7.242, 7.818], [-0.052, 1.474, 7.991], [-1.53, 7.299, 8.732], [-1.586, 1.534, 8.932], [-1.387, 10.067, 8.995], [1.516, 4.358, 9.028], [-4.553, 7.279, 9.07], [-1.543, 4.343, 9.059], [-2.969, 10.086, 9.878], [-0.01, 4.369, 10.035], [-2.974, 4.259, 10.218], [-1.417, 7.258, 10.521], [-0.128, 5.983, 11.006], [-2.89, 6.03, 11.01], [-5.669, 5.616, 11.094], [-3.15, 8.615, 11.055], [0.25, 2.834, 11.09], [-4.583, 7.172, 11.243], [-0.759, 8.809, 11.321], [-1.657, 4.09, 11.901], [0.91, 6.54, 12.523], [-2.147, 8.666, 12.927], [-1.732, 5.733, 13.022], [-0.612, 2.859, 13.014], [-2.956, 11.488, 13.41], [-4.456, 7.608, 13.821], [0.759, 4.744, 14.074], [-3.831, 4.85, 14.149], [-0.056, 7.938, 14.152], [-3.177, 9.658, 14.983], [-1.614, 4.062, 15.04], [-2.405, 7.108, 15.111], [-0.84, 1.321, 15.123], [-0.203, 6.129, 15.953], [-4.771, 6.159, 16.053], [0.595, 3.194, 16.04], [-1.0, 9.065, 16.123], [-2.604, 5.306, 16.992], [-1.839, 2.399, 17.024], [1.975, 5.258, 16.954], [-3.312, 8.304, 17.155], [-1.931, 10.402, 18.097], [-1.138, 7.251, 17.953], [-0.412, 4.497, 17.95], [0.357, 1.626, 18.075], [1.043, 6.573, 18.998], [1.738, 3.714, 19.055], [-3.511, 6.538, 18.998], [-2.743, 3.632, 18.991], [-1.33, 5.653, 19.992], [-0.556, 2.971, 20.106], [-2.872, 11.613, 20.074], [-2.119, 8.545, 19.862], [-3.748, 4.78, 20.948], [0.043, 7.849, 20.977], [0.836, 5.115, 21.124], [-4.458, 7.76, 20.898]]}, "structure_relaxed_in_r2scan": {"lattice_angstrom": [[3.038, 5.808, 0.0], [-6.077, 5.808, 0.0], [-2.479, 2.769, 35.082]], "species": ["Ta", "Ta", "Ta", "Ta", "Ni", "Ni", "Ni", "Ni", "Ni", "Ni", "Ni", "Ni", "Ga", "Ta", "Ga", "Ta", "O", "O", "O", "O", "O", "O", "Ga", "Ga", "Ga", "Ga", "Ga", "Ga", "O", "O", "O", "O", "O", "O", "O", "O", "O", "O", "O", "O", "Ga", "Ga", "Ga", "Ga", "Ga", "Ga", "O", "O", "O", "O", "O", "O", "Ga", "Ga", "Ga", "Ga", "Ga", "Ga", "O", "O", "O", "O", "O", "O", "O", "O", "O", "O", "O", "O", "Ga", "Ga", "Ga", "Ga", "Ga", "Ga", "O", "O", "O", "O", "O", "O", "Ga", "Ga", "Ga", "Ga", "Ga", "Ga", "O", "O", "O", "O", "O", "O", "O", "O", "O", "O", "O", "O", "Ga", "Ga", "Ga", "Ga", "Ga", "Ga", "O", "O", "O", "O", "O", "O", "Ga", "Ga", "Ga", "Ga", "O", "O", "O", "O", "O", "Ta", "O", "O", "Ga", "Ta", "Ta", "Ta", "Ga", "Ni", "Ni", "Ni", "Ni", "Ni", "Ni", "Ni", "Ni", "Ta", "Ta", "Ta", "Ta", "Ni", "Ni", "Ni", "Ni", "Ni", "Ni", "Ni", "Ni", "Ta", "Ta", "Ta", "Ta", "Ni", "Ni", "Ni", "Ni", "Ni", "Ni", "Ni", "Ni"], "cartesian_positions_angstrom": [[-0.598, 7.062, -13.248], [-1.416, 10.092, -13.09], [0.142, 4.166, -13.093], [-5.212, 7.168, -12.999], [-2.964, 6.269, -12.341], [-2.183, 3.303, -12.196], [1.569, 6.172, -12.028], [-3.78, 9.355, -11.996], [-1.604, 8.269, -11.403], [-0.818, 5.468, -11.274], [-5.371, 5.545, -11.086], [-0.036, 2.576, -11.04], [-3.137, 4.704, -10.534], [0.407, 7.538, -10.362], [-3.658, 7.407, -10.39], [1.517, 4.682, -9.875], [2.913, 5.621, -9.017], [-3.151, 5.927, -9.045], [0.176, 5.97, -9.06], [0.142, 3.145, -8.851], [-3.236, 8.737, -8.81], [-2.963, 2.916, -8.74], [-1.598, 8.767, -7.894], [-1.388, 3.026, -7.765], [1.48, 2.915, -7.554], [-3.05, 5.746, -7.157], [-3.032, 11.538, -7.068], [-0.014, 5.868, -7.062], [-4.571, 4.518, -6.962], [-1.485, 4.629, -6.962], [-1.53, 7.191, -6.912], [-1.458, 1.388, -6.888], [1.473, 4.599, -6.886], [-4.596, 7.088, -6.826], [-3.03, 5.967, -5.068], [-0.012, 0.158, -5.037], [-0.002, 5.993, -5.047], [-3.038, 8.578, -4.931], [0.0, 2.77, -4.931], [0.0, 8.578, -4.931], [-1.519, 7.369, -4.864], [-4.557, 7.369, -4.864], [-1.519, 1.561, -4.864], [-3.038, 4.38, -4.054], [-3.038, 10.188, -4.054], [0.0, 4.38, -4.054], [-1.519, 4.423, -3.02], [-4.557, 4.423, -3.02], [1.519, 4.423, -3.02], [-1.519, 7.234, -2.931], [-4.557, 7.234, -2.931], [1.519, 7.234, -2.931], [0.0, 7.276, -1.897], [-3.038, 7.276, -1.897], [0.0, 1.469, -1.897], [-1.519, 4.288, -1.087], [-1.519, 10.096, -1.087], [1.519, 4.288, -1.087], [0.0, 3.079, -1.02], [-3.038, 3.079, -1.02], [-3.038, 8.886, -1.02], [0.0, 5.69, -0.913], [-3.038, 5.69, -0.913], [-3.038, 11.498, -0.913], [-1.519, 4.504, 0.913], [-4.557, 4.504, 0.913], [1.519, 4.504, 0.913], [-1.519, 7.116, 1.02], [-4.557, 7.116, 1.02], [1.519, 7.116, 1.02], [0.0, 5.907, 1.087], [-3.038, 5.907, 1.087], [0.0, 0.099, 1.087], [-1.519, 2.918, 1.897], [-1.519, 8.726, 1.897], [1.519, 2.918, 1.897], [0.0, 2.961, 2.931], [-3.038, 2.961, 2.931], [-3.038, 8.769, 2.931], [0.0, 5.772, 3.02], [-3.038, 5.772, 3.02], [-3.038, 11.58, 3.02], [1.519, 5.814, 4.054], [-1.519, 5.814, 4.054], [-4.557, 5.814, 4.054], [0.0, 2.826, 4.864], [0.0, 8.634, 4.864], [-3.038, 8.634, 4.864], [-4.557, 7.424, 4.931], [-1.519, 1.616, 4.931], [-1.519, 7.424, 4.931], [1.533, 4.229, 5.032], [-1.506, 4.222, 5.025], [-1.536, 10.036, 5.034], [-3.026, 3.062, 6.824], [-3.061, 8.851, 6.879], [0.026, 3.034, 6.887], [-3.032, 5.651, 6.931], [0.0, 5.629, 6.938], [-3.009, 11.455, 7.055], [1.525, 4.45, 7.034], [-4.533, 4.442, 7.038], [-1.51, 4.426, 7.049], [0.086, 7.261, 7.766], [-3.125, 7.24, 7.813], [-0.025, 1.469, 7.969], [-1.518, 7.301, 8.724], [-1.561, 1.539, 8.889], [-1.386, 10.077, 8.967], [1.52, 4.351, 9.002], [-4.544, 7.275, 9.012], [-1.516, 4.342, 9.018], [-2.968, 10.091, 9.871], [-0.002, 4.389, 10.048], [-2.949, 4.254, 10.181], [-1.414, 7.266, 10.524], [-0.064, 6.04, 10.936], [-2.883, 6.01, 10.98], [-5.686, 5.639, 11.062], [-3.124, 8.582, 11.008], [0.308, 2.855, 11.096], [-4.561, 7.147, 11.274], [-0.759, 8.844, 11.297], [-1.589, 4.123, 11.83], [0.919, 6.594, 12.49], [-2.112, 8.645, 12.884], [-1.801, 5.741, 12.992], [-0.543, 2.918, 12.979], [-3.025, 11.444, 13.462], [-4.492, 7.502, 13.771], [0.706, 4.845, 14.112], [-3.861, 4.86, 14.152], [-0.068, 7.911, 14.169], [-3.251, 9.579, 14.933], [-1.658, 4.05, 15.035], [-2.451, 7.073, 15.114], [-0.872, 1.311, 15.135], [-0.278, 6.124, 15.979], [-4.827, 6.127, 16.057], [0.523, 3.183, 16.031], [-1.064, 9.052, 16.097], [-2.641, 5.312, 16.993], [-1.911, 2.373, 17.005], [1.927, 5.251, 16.909], [-3.391, 8.242, 17.1], [-1.984, 10.342, 18.075], [-1.2, 7.292, 17.969], [-0.456, 4.486, 17.964], [0.29, 1.616, 18.053], [0.986, 6.557, 18.984], [1.704, 3.684, 19.017], [-3.566, 6.528, 18.986], [-2.785, 3.628, 18.988], [-1.389, 5.663, 19.987], [-0.61, 2.94, 20.08], [-2.927, 11.586, 20.032], [-2.153, 8.537, 19.913], [-3.785, 4.822, 20.936], [0.003, 7.823, 20.96], [0.789, 5.062, 21.061], [-4.521, 7.747, 20.889]]}}, {"contact_face": "(101)", "contact_strains_percent": [3.6, 2.7], "area_angstrom2": 70.6, "formula": "Ga62Ni45O93Ta26", "electron_barrier_eV": 0.32, "hole_barrier_eV": 3.86, "interface_energy_J_per_m2": 1.77, "rough_electron_barriers_at_the_semiconductors_upper_and_lower_faces_from_the_field_in_its_middle_eV": [0.49, 0.16], "k_mesh": [4, 4, 1], "largest_force_eV_per_angstrom": 0.078, "relaxation_settled": true, "thickest_mixed_layer_angstrom": 0.8, "contact_atoms": 71, "contact_atoms_over_3.6_angstrom_from_the_semiconductors": 42, "structure_from_the_learned_potential": {"lattice_angstrom": [[3.038, 5.808, 0.0], [-9.115, 5.808, 0.0], [2.502, -2.762, 37.083]], "species": ["Ta", "Ta", "Ta", "Ta", "Ta", "Ni", "Ni", "Ni", "Ni", "Ni", "Ni", "Ni", "Ni", "Ni", "Ni", "Ta", "Ta", "Ta", "Ta", "Ta", "Ni", "Ga", "O", "O", "O", "O", "O", "O", "O", "Ga", "Ga", "O", "Ga", "Ga", "Ga", "Ga", "Ga", "O", "O", "O", "O", "O", "O", "O", "O", "Ga", "Ga", "Ga", "Ga", "Ga", "Ga", "Ga", "O", "Ga", "O", "O", "O", "O", "O", "O", "O", "O", "O", "O", "O", "O", "O", "O", "O", "Ga", "Ga", "Ga", "Ga", "Ga", "Ga", "Ga", "Ga", "O", "O", "O", "O", "O", "O", "O", "O", "Ga", "Ga", "Ga", "Ga", "Ga", "Ga", "Ga", "Ga", "O", "O", "O", "O", "O", "O", "O", "O", "O", "O", "O", "O", "O", "O", "O", "O", "Ga", "Ga", "Ga", "Ga", "Ga", "Ga", "Ga", "Ga", "O", "O", "O", "O", "O", "O", "O", "O", "Ga", "Ga", "Ga", "Ga", "Ga", "Ga", "Ga", "Ga", "O", "O", "O", "O", "O", "O", "O", "O", "O", "O", "O", "O", "O", "O", "O", "O", "Ga", "Ga", "Ga", "Ga", "Ga", "Ga", "Ga", "Ga", "O", "O", "O", "O", "O", "O", "O", "O", "Ga", "Ga", "Ga", "Ga", "Ga", "Ga", "Ta", "O", "O", "O", "O", "O", "Ni", "Ni", "Ni", "Ni", "Ta", "Ta", "Ta", "Ta", "Ta", "Ni", "Ni", "Ni", "Ni", "Ni", "Ni", "Ni", "Ni", "Ni", "Ni", "Ta", "Ta", "Ta", "Ta", "Ta", "Ni", "Ni", "Ni", "Ni", "Ni", "Ni", "Ni", "Ni", "Ni", "Ni", "Ta", "Ta", "Ta", "Ta", "Ta", "Ni", "Ni", "Ni", "Ni", "Ni", "Ni", "Ni", "Ni", "Ni", "Ni"], "cartesian_positions_angstrom": [[1.12, 4.808, -15.86], [-1.816, 3.678, -15.821], [-1.868, 8.372, -15.788], [-7.877, 6.016, -15.69], [-4.92, 7.131, -15.726], [0.255, 7.195, -14.945], [-5.846, 9.479, -14.963], [-2.69, 6.09, -14.893], [0.398, 2.494, -14.701], [-5.712, 4.85, -14.572], [-0.597, 4.885, -14.064], [2.33, 6.01, -14.05], [-3.499, 3.813, -14.018], [-3.662, 8.371, -13.936], [-6.478, 7.192, -13.78], [-1.434, 7.372, -13.026], [1.61, 3.843, -12.991], [-7.666, 4.729, -12.954], [-1.529, 2.47, -13.022], [-4.167, 5.99, -12.832], [0.551, 1.237, -12.315], [-6.003, 8.567, -11.03], [-2.291, 6.199, -11.712], [0.203, 7.291, -11.706], [0.987, 4.366, -11.167], [-4.407, 4.827, -11.152], [-4.108, 10.208, -11.056], [-4.495, 7.424, -10.987], [-1.696, 3.781, -11.01], [-2.956, 8.647, -10.935], [-3.481, 3.135, -10.776], [-7.428, 7.34, -10.742], [-0.037, 2.768, -10.663], [1.549, 6.053, -10.429], [-1.498, 5.487, -10.161], [-7.573, 5.748, -9.829], [-4.488, 6.024, -9.753], [0.017, 5.927, -9.226], [2.934, 5.792, -9.072], [-2.886, 5.836, -8.953], [-3.05, 8.706, -8.947], [-3.133, 2.926, -8.917], [-6.034, 5.837, -8.86], [-6.031, 8.758, -9.016], [-0.025, 2.919, -8.836], [-1.588, 2.92, -7.841], [-7.535, 8.75, -7.893], [-4.569, 8.747, -7.87], [-4.621, 2.916, -7.811], [0.008, 5.754, -7.126], [3.005, 5.759, -7.076], [-3.006, 5.736, -7.003], [-1.495, 4.535, -7.013], [-6.077, 5.738, -6.963], [1.509, 4.54, -7.02], [-4.58, 10.358, -7.019], [-4.545, 4.531, -6.956], [-1.556, 1.329, -6.929], [-1.509, 7.138, -6.882], [-7.593, 7.16, -6.926], [-4.538, 7.155, -6.912], [-3.043, 5.964, -5.058], [0.004, 5.955, -5.087], [-6.079, 5.969, -5.048], [0.003, 0.153, -5.09], [-3.038, 8.578, -4.931], [-3.038, 2.77, -4.931], [-6.076, 8.578, -4.931], [0.0, 2.77, -4.931], [-1.519, 7.369, -4.864], [-1.519, 1.561, -4.864], [-4.557, 7.369, -4.864], [-7.596, 7.369, -4.864], [-3.038, 4.38, -4.054], [0.0, 4.38, -4.054], [-6.076, 4.38, -4.054], [-6.076, 10.188, -4.054], [-1.519, 4.423, -3.02], [1.519, 4.423, -3.02], [-4.557, 4.423, -3.02], [-4.557, 10.231, -3.02], [-1.519, 7.234, -2.931], [-1.519, 1.426, -2.931], [-4.557, 7.234, -2.931], [-7.596, 7.234, -2.931], [0.0, 7.276, -1.897], [0.0, 1.469, -1.897], [-3.038, 7.276, -1.897], [-6.076, 7.276, -1.897], [-1.519, 4.288, -1.087], [1.519, 4.288, -1.087], [-4.557, 4.288, -1.087], [-4.557, 10.096, -1.087], [0.0, 3.079, -1.02], [-6.076, 8.886, -1.02], [-3.038, 3.079, -1.02], [-3.038, 8.886, -1.02], [0.0, 5.69, -0.913], [-6.076, 11.498, -0.913], [-3.038, 5.69, -0.913], [-6.076, 5.69, -0.913], [-1.519, 4.504, 0.913], [1.519, 4.504, 0.913], [-4.557, 4.504, 0.913], [-4.557, 10.312, 0.913], [-1.519, 7.116, 1.02], [-1.519, 1.308, 1.02], [-4.557, 7.116, 1.02], [-7.596, 7.116, 1.02], [0.0, 5.907, 1.087], [0.0, 0.099, 1.087], [-3.038, 5.907, 1.087], [-6.076, 5.907, 1.087], [-1.519, 2.918, 1.897], [1.519, 2.918, 1.897], [-4.557, 2.918, 1.897], [-4.557, 8.726, 1.897], [0.0, 2.961, 2.931], [-6.076, 8.769, 2.931], [-3.038, 2.961, 2.931], [-3.038, 8.769, 2.931], [0.0, 5.772, 3.02], [-6.076, 11.58, 3.02], [-3.038, 5.772, 3.02], [-6.076, 5.772, 3.02], [1.519, 5.814, 4.054], [-7.596, 5.814, 4.054], [-1.519, 5.814, 4.054], [-4.557, 5.814, 4.054], [0.0, 2.826, 4.864], [-6.076, 8.634, 4.864], [-3.038, 2.826, 4.864], [-3.038, 8.634, 4.864], [-7.596, 7.424, 4.931], [-4.557, 7.424, 4.931], [-1.519, 1.616, 4.931], [-1.519, 7.424, 4.931], [1.499, 4.246, 5.1], [-4.589, 10.044, 5.079], [-1.504, 4.243, 5.08], [-4.542, 4.224, 5.059], [-3.043, 8.847, 6.826], [-3.013, 3.027, 6.876], [-6.103, 8.824, 6.884], [-0.014, 3.037, 6.914], [-6.074, 5.621, 6.912], [-3.053, 5.598, 7.006], [-6.09, 11.465, 7.052], [0.014, 5.668, 7.077], [-1.489, 4.429, 7.052], [-4.577, 4.399, 7.062], [-4.575, 10.238, 7.106], [1.532, 4.424, 7.121], [-3.182, 7.266, 7.69], [-6.136, 7.204, 7.771], [-0.115, 7.302, 7.854], [-0.003, 1.461, 7.861], [-1.73, 7.299, 8.84], [-4.634, 7.112, 8.862], [-7.581, 7.33, 8.936], [-4.381, 9.935, 8.925], [-1.569, 1.514, 8.95], [-4.329, 4.142, 9.0], [-1.429, 4.407, 9.024], [1.502, 4.278, 9.091], [-2.952, 5.054, 9.82], [0.054, 4.886, 10.081], [-2.029, 8.664, 10.169], [-7.162, 8.651, 10.267], [-4.854, 10.424, 10.546], [-4.699, 6.875, 10.741], [-1.431, 1.866, 10.891], [-0.379, 7.811, 10.941], [0.155, 3.04, 11.031], [-6.345, 5.732, 11.098], [-0.033, 0.408, 11.117], [-2.061, 3.726, 11.61], [-0.033, 6.215, 12.027], [-2.796, 5.593, 12.055], [-5.715, 8.808, 12.079], [-5.691, 4.067, 12.106], [2.432, 5.339, 12.801], [-3.605, 2.992, 12.812], [-0.499, 4.056, 12.89], [-6.593, 6.543, 12.907], [-3.52, 7.753, 12.934], [-1.498, 1.758, 13.833], [-4.496, 10.105, 13.844], [-7.518, 8.833, 13.894], [-4.53, 5.396, 13.903], [-1.465, 6.518, 13.971], [-8.449, 6.556, 14.669], [-5.314, 7.787, 14.678], [-2.351, 4.192, 14.686], [-2.306, 8.909, 14.838], [0.696, 5.341, 14.786], [-0.177, 7.747, 15.71], [-0.199, 3.06, 15.691], [-6.244, 5.45, 15.727], [-3.23, 6.581, 15.731], [-6.263, 10.072, 15.681], [-4.035, 4.304, 16.665], [-1.096, 5.414, 16.626], [-7.1, 7.769, 16.594], [-4.12, 8.932, 16.627], [-1.077, 0.791, 16.616], [-4.917, 6.624, 17.638], [-1.94, 7.781, 17.548], [1.106, 4.293, 17.584], [-8.04, 5.463, 17.512], [-1.934, 3.114, 17.611], [0.22, 6.637, 18.504], [0.204, 2.01, 18.474], [-5.854, 4.303, 18.491], [-2.794, 5.5, 18.563], [-5.819, 8.992, 18.492], [-3.722, 3.192, 19.434], [-0.675, 4.359, 19.463], [-6.79, 6.69, 19.322], [-3.605, 7.839, 19.524], [2.431, 5.525, 19.441], [-4.658, 5.518, 20.317], [-1.444, 6.727, 20.463], [1.494, 3.244, 20.265], [-4.462, 10.189, 20.431], [-1.557, 2.051, 20.404]]}, "structure_relaxed_in_r2scan": {"lattice_angstrom": [[3.038, 5.808, 0.0], [-9.115, 5.808, 0.0], [2.495, -2.781, 37.053]], "species": ["Ta", "Ta", "Ta", "Ta", "Ta", "Ni", "Ni", "Ni", "Ni", "Ni", "Ni", "Ni", "Ni", "Ni", "Ni", "Ta", "Ta", "Ta", "Ta", "Ta", "Ni", "Ga", "O", "O", "O", "O", "O", "O", "O", "Ga", "Ga", "O", "Ga", "Ga", "Ga", "Ga", "Ga", "O", "O", "O", "O", "O", "O", "O", "O", "Ga", "Ga", "Ga", "Ga", "Ga", "Ga", "Ga", "O", "Ga", "O", "O", "O", "O", "O", "O", "O", "O", "O", "O", "O", "O", "O", "O", "O", "Ga", "Ga", "Ga", "Ga", "Ga", "Ga", "Ga", "Ga", "O", "O", "O", "O", "O", "O", "O", "O", "Ga", "Ga", "Ga", "Ga", "Ga", "Ga", "Ga", "Ga", "O", "O", "O", "O", "O", "O", "O", "O", "O", "O", "O", "O", "O", "O", "O", "O", "Ga", "Ga", "Ga", "Ga", "Ga", "Ga", "Ga", "Ga", "O", "O", "O", "O", "O", "O", "O", "O", "Ga", "Ga", "Ga", "Ga", "Ga", "Ga", "Ga", "Ga", "O", "O", "O", "O", "O", "O", "O", "O", "O", "O", "O", "O", "O", "O", "O", "O", "Ga", "Ga", "Ga", "Ga", "Ga", "Ga", "Ga", "Ga", "O", "O", "O", "O", "O", "O", "O", "O", "Ga", "Ga", "Ga", "Ga", "Ga", "Ga", "Ta", "O", "O", "O", "O", "O", "Ni", "Ni", "Ni", "Ni", "Ta", "Ta", "Ta", "Ta", "Ta", "Ni", "Ni", "Ni", "Ni", "Ni", "Ni", "Ni", "Ni", "Ni", "Ni", "Ta", "Ta", "Ta", "Ta", "Ta", "Ni", "Ni", "Ni", "Ni", "Ni", "Ni", "Ni", "Ni", "Ni", "Ni", "Ta", "Ta", "Ta", "Ta", "Ta", "Ni", "Ni", "Ni", "Ni", "Ni", "Ni", "Ni", "Ni", "Ni", "Ni"], "cartesian_positions_angstrom": [[1.17, 4.762, -15.838], [-1.791, 3.62, -15.818], [-1.833, 8.326, -15.792], [-7.874, 5.968, -15.701], [-4.879, 7.101, -15.712], [0.289, 7.134, -14.895], [-5.787, 9.468, -14.88], [-2.664, 6.084, -14.87], [0.389, 2.474, -14.729], [-5.688, 4.843, -14.579], [-0.602, 4.856, -14.086], [2.353, 5.942, -14.0], [-3.483, 3.78, -13.998], [-3.603, 8.355, -13.894], [-6.508, 7.152, -13.811], [-1.428, 7.409, -12.98], [1.588, 3.809, -12.975], [-7.636, 4.703, -12.945], [-1.523, 2.352, -13.019], [-4.14, 5.935, -12.846], [0.57, 1.246, -12.326], [-5.998, 8.579, -11.027], [-2.247, 6.189, -11.691], [0.243, 7.297, -11.612], [0.971, 4.407, -11.163], [-4.406, 4.866, -11.132], [-4.099, 10.226, -11.026], [-4.49, 7.448, -10.94], [-1.694, 3.802, -10.848], [-2.952, 8.656, -10.974], [-3.485, 3.162, -10.781], [-7.418, 7.364, -10.683], [-0.033, 2.799, -10.691], [1.56, 6.07, -10.448], [-1.505, 5.512, -10.114], [-7.578, 5.767, -9.823], [-4.501, 6.051, -9.74], [0.018, 5.933, -9.174], [2.938, 5.795, -9.038], [-2.908, 5.858, -8.909], [-3.056, 8.716, -8.905], [-3.158, 2.928, -8.875], [-6.036, 5.833, -8.823], [-6.033, 8.773, -8.97], [-0.019, 2.892, -8.832], [-1.591, 2.924, -7.869], [-7.544, 8.751, -7.893], [-4.569, 8.758, -7.855], [-4.637, 2.924, -7.789], [0.008, 5.758, -7.157], [2.997, 5.757, -7.081], [-3.007, 5.727, -6.994], [-1.492, 4.53, -6.994], [-6.081, 5.736, -6.947], [1.5, 4.538, -6.992], [-4.585, 10.359, -6.96], [-4.549, 4.53, -6.894], [-1.555, 1.341, -6.901], [-1.514, 7.138, -6.846], [-7.595, 7.165, -6.885], [-4.544, 7.162, -6.865], [-3.042, 5.969, -5.026], [0.003, 5.964, -5.051], [-6.083, 5.977, -5.013], [-0.004, 0.16, -5.056], [-3.038, 8.578, -4.931], [-3.038, 2.77, -4.931], [-6.076, 8.578, -4.931], [0.0, 2.77, -4.931], [-1.519, 7.369, -4.864], [-1.519, 1.561, -4.864], [-4.557, 7.369, -4.864], [-7.596, 7.369, -4.864], [-3.038, 4.38, -4.054], [0.0, 4.38, -4.054], [-6.076, 4.38, -4.054], [-6.076, 10.188, -4.054], [-1.519, 4.423, -3.02], [1.519, 4.423, -3.02], [-4.557, 4.423, -3.02], [-4.557, 10.231, -3.02], [-1.519, 7.234, -2.931], [-1.519, 1.426, -2.931], [-4.557, 7.234, -2.931], [-7.596, 7.234, -2.931], [0.0, 7.276, -1.897], [0.0, 1.469, -1.897], [-3.038, 7.276, -1.897], [-6.076, 7.276, -1.897], [-1.519, 4.288, -1.087], [1.519, 4.288, -1.087], [-4.557, 4.288, -1.087], [-4.557, 10.096, -1.087], [0.0, 3.079, -1.02], [-6.076, 8.886, -1.02], [-3.038, 3.079, -1.02], [-3.038, 8.886, -1.02], [0.0, 5.69, -0.913], [-6.076, 11.498, -0.913], [-3.038, 5.69, -0.913], [-6.076, 5.69, -0.913], [-1.519, 4.504, 0.913], [1.519, 4.504, 0.913], [-4.557, 4.504, 0.913], [-4.557, 10.312, 0.913], [-1.519, 7.116, 1.02], [-1.519, 1.308, 1.02], [-4.557, 7.116, 1.02], [-7.596, 7.116, 1.02], [0.0, 5.907, 1.087], [0.0, 0.099, 1.087], [-3.038, 5.907, 1.087], [-6.076, 5.907, 1.087], [-1.519, 2.918, 1.897], [1.519, 2.918, 1.897], [-4.557, 2.918, 1.897], [-4.557, 8.726, 1.897], [0.0, 2.961, 2.931], [-6.076, 8.769, 2.931], [-3.038, 2.961, 2.931], [-3.038, 8.769, 2.931], [0.0, 5.772, 3.02], [-6.076, 11.58, 3.02], [-3.038, 5.772, 3.02], [-6.076, 5.772, 3.02], [1.519, 5.814, 4.054], [-7.596, 5.814, 4.054], [-1.519, 5.814, 4.054], [-4.557, 5.814, 4.054], [0.0, 2.826, 4.864], [-6.076, 8.634, 4.864], [-3.038, 2.826, 4.864], [-3.038, 8.634, 4.864], [-7.596, 7.424, 4.931], [-4.557, 7.424, 4.931], [-1.519, 1.616, 4.931], [-1.519, 7.424, 4.931], [1.498, 4.238, 5.067], [-4.588, 10.038, 5.044], [-1.508, 4.235, 5.047], [-4.546, 4.218, 5.028], [-3.044, 8.852, 6.803], [-3.015, 3.032, 6.848], [-6.106, 8.83, 6.857], [-0.028, 3.041, 6.885], [-6.077, 5.63, 6.88], [-3.054, 5.622, 6.937], [-6.099, 11.474, 7.014], [0.004, 5.683, 7.026], [-1.499, 4.44, 7.055], [-4.575, 4.414, 7.061], [-4.58, 10.249, 7.107], [1.522, 4.43, 7.131], [-3.18, 7.27, 7.685], [-6.143, 7.207, 7.765], [-0.12, 7.306, 7.847], [-0.014, 1.46, 7.861], [-1.727, 7.331, 8.818], [-4.635, 7.113, 8.831], [-7.592, 7.352, 8.898], [-4.396, 9.957, 8.904], [-1.582, 1.528, 8.922], [-4.31, 4.168, 8.963], [-1.451, 4.456, 9.004], [1.471, 4.288, 9.058], [-2.966, 5.095, 9.856], [0.042, 4.904, 10.102], [-2.016, 8.709, 10.173], [-7.16, 8.666, 10.274], [-4.804, 10.369, 10.578], [-4.741, 6.894, 10.741], [-1.415, 1.86, 10.882], [-0.373, 7.839, 10.934], [0.153, 3.057, 10.994], [-6.327, 5.734, 11.065], [-0.047, 0.411, 11.089], [-2.024, 3.696, 11.641], [0.003, 6.225, 12.038], [-2.745, 5.561, 12.091], [-5.695, 8.765, 12.063], [-5.747, 3.995, 12.116], [2.455, 5.325, 12.786], [-3.616, 2.995, 12.813], [-0.494, 4.086, 12.921], [-6.587, 6.512, 12.907], [-3.518, 7.687, 12.965], [-1.447, 1.741, 13.836], [-4.513, 10.066, 13.838], [-7.49, 8.808, 13.881], [-4.533, 5.336, 13.9], [-1.438, 6.502, 13.971], [-8.425, 6.533, 14.613], [-5.297, 7.735, 14.714], [-2.346, 4.18, 14.668], [-2.312, 8.886, 14.78], [0.73, 5.316, 14.794], [-0.159, 7.736, 15.704], [-0.181, 3.052, 15.696], [-6.248, 5.422, 15.732], [-3.202, 6.561, 15.743], [-6.245, 10.054, 15.682], [-4.042, 4.279, 16.627], [-1.059, 5.404, 16.614], [-7.118, 7.745, 16.57], [-4.065, 8.904, 16.647], [-1.034, 0.777, 16.587], [-4.941, 6.603, 17.579], [-1.891, 7.753, 17.576], [1.116, 4.259, 17.567], [-8.017, 5.426, 17.553], [-1.929, 3.094, 17.605], [0.243, 6.612, 18.492], [0.228, 1.972, 18.477], [-5.81, 4.278, 18.495], [-2.781, 5.457, 18.538], [-5.823, 8.95, 18.479], [-3.668, 3.15, 19.453], [-0.64, 4.323, 19.428], [-6.718, 6.636, 19.343], [-3.622, 7.802, 19.44], [2.413, 5.478, 19.414], [-4.579, 5.456, 20.367], [-1.459, 6.666, 20.455], [1.515, 3.173, 20.296], [-4.483, 10.135, 20.371], [-1.505, 1.997, 20.43]]}}], "notes_on_the_results": {"notes": ["in cells 1, 2 and 3 one or more of the contact's atoms have at least four O neighbours, as in their oxide, which the mixed layer's thickness can miss; the barrier is that of this reacted interface", "at electron barriers under 0.31 eV the Fermi level is inside r²SCAN's own conduction band, whose electrons may hold the barrier up", "in 2 of its 3 cells the two crystals have mixed, so the interface isn't abrupt: the barrier there is that of the mixed layer found, and not of the contact's own crystal and face, and the interface energy includes the heat of that reaction, as far as this thin cell and short search let it go", "the search could add or remove atoms at the chemical potentials given, as if from a reservoir, and the interface energy includes what that gained; had the two crystals been their only source, with pure elements left over, the same cells would give 1.59 J/m², or less if those elements reacted in turn", "the valence edge is the highest level on the k-mesh, without spin–orbit coupling, so the gap and the hole barrier may be a little over this method's converged values"]}, "run_times": ["structure search with the learned potential PET-MAD, 6 runs (161 to 265 atoms): 675 to 1,378 s each on 16 vCPUs (AMD EPYC, Intel Xeon).", "r²SCAN relaxation, 3 runs (161 to 226 atoms): 233 to 851 s each on 16 vCPUs (AMD EPYC, Intel Xeon).", "r²SCAN single point (184 atoms): 986 s on 16 vCPUs (AMD EPYC).", "r²SCAN single point (161 atoms): 212 s on 16 vCPUs (Intel Xeon).", "r²SCAN single point (226 atoms): 399 s on 60 vCPUs (Intel Xeon)."]}